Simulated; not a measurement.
{"formula": "CaScF5", "space_group": "C2/c", "property": "refractive index and optical absorption", "method": {"name": "r²SCAN by independent particles, moved to HSE06's gap, without excitons, local fields, phonons or spin–orbit coupling", "program": "dft", "known_error": "In our tests on 54 crystals with direct gaps over 1.2 eV, it missed the refractive index measured below the gap by 3% on average, while Abbe numbers were about a quarter too high, and absorption near the edge was often only half the measured."}, "notes": ["The onsets rest on HSE06's gap, which is too narrow in such halides, and leave out excitons, which lower a real edge and so take back part of that error. In our tests on five, that gap lay from 1.5 eV under the measured edge of absorption to 0.3 above it.", "The remaining notes are on the crystal's structure and ground state.", "The gap of a halide in r²SCAN is typically 25 to 35% too narrow, by our tests."], "caution": "The crystal's structure or ground state is in some doubt; see the notes after the results.", "structure": {"cell": {"a": 9.205, "b": 6.637, "c": 7.815, "beta": 115.12}, "sites": [["Ca", "4e", 0, 0.4584, 0.25], ["Sc", "4a", 0, 0, 0], ["F", "4e", 0, 0.0908, 0.25], ["F", "8f", 0.0127, 0.3007, 0.9672], ["F", "8f", 0.236, 0.0248, 0.6226]], "relaxed_in": "r²SCAN", "starting_structure": "a calculated one from the Open Quantum Materials Database"}, "values": {"refractive_index_at_long_wavelengths": 1.43, "electronic_permittivity": 2.03, "refractive_index_at_589_nm": 1.43, "refractive_index_at_589_nm_by_polarisation": {"along c": 1.41, "along b": 1.44, "perpendicular to the bc plane": 1.45}, "birefringence_at_long_wavelengths": 0.04, "birefringence_at_589_nm": 0.042, "abbe_number": 86, "onset_of_direct_absorption_at_1_per_μm_eV": 9.21, "onset_above_band_gap_eV": 0.24, "onset_of_direct_absorption_at_10_per_μm_eV": 9.38, "direct_absorption_at_589_nm_per_μm": 0, "efficiency_of_an_ideal_solar_cell_0.5_μm_thick_by_direct_absorption_percent": 0.0}, "ground_state": {"method": "r²SCAN", "program": "dft", "energy_above_hull_meV_per_atom": 35, "magnetic_order": "none"}, "notes_on_the_results": {"notes": ["Every transition is moved up by 1.73 eV, which makes the least direct gap 8.97 eV, as in HSE06. That is also its band gap.", "The transition across r²SCAN's least direct gap, at Γ, is forbidden or nearly so: its Kane energy 2|p|²/m is under 0.01 eV. The first transition at that point whose mean Kane energy is 1 eV or more lies 0.84 eV higher.", "Some polarisation reaches 1 per μm at 9.19 eV, and at 9.31 eV all of them do, a spread of 0.12 eV. The first polarisation lies along b and the last at 6° from c, 90° apart.", "Up to 16 eV, the mean ε₂, smoothed by 0.1 eV, has peaks of 2.3 at 9.9 eV and 3.1 at 12.6 eV.", "The remaining notes are on the crystal's structure and ground state.", "The crystal's relaxation moved far from the starting structure."]}, "run_times": {"this_property": ["HSE06 single point with band energies (14 atoms, 30 k-points, bands at 5 k-points): 12 s on 16 vCPUs (AMD EPYC).", "r²SCAN single point with independent-particle optics (14 atoms, 75 k-points, 128 bands, k·p interpolation between the k-points): 71 s on 4 vCPUs (AMD EPYC).", "r²SCAN single point with independent-particle optics (14 atoms, 75 k-points, 1 k-point for the optics, 54 empty bands): 19 s on 4 vCPUs (AMD EPYC).", "Together these used 9.2 vCPU-minutes."]}}